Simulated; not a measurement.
{"material": "amorphous HfO₂ on SiGe", "family": "amorphous insulators on silicon, germanium and other cubic channels", "design": {"channel": "SiGe", "host": "Hf", "guest": "Hf", "share": 0.4, "nitrogen": 0}, "what": "one periodic stack of amorphous HfO₂ and SiGe(001), with two interfaces", "formula": "Hf38Ge44O92Si44", "method": "A stack is periodic, with two abrupt interfaces on SiGe(001), and has no native oxide, interlayer, hydrogen or fixed charge. The insulator has just enough extra anions to take the electrons of the faces' cut bonds. The channel is an unstrained, ordered cell of eight atoms, and not a random alloy. The insulator was melted and quenched between the faces by the learned potential PET-MAD, with every mass set to 25 u, under restraints that keep the channel whole, its back bonds free of anions, the anions apart and the film unpolarised. Then r²SCAN relaxed it for up to about eight steps at one k-point, with the channel's inner planes held, and lined up the two sides by the potentials at their atoms. The insulator's edges are medians over 6 cells of the glass alone, which PET-MAD quenched and r²SCAN relaxed. They are from PBE0 with 1/ε∞ of exact exchange, in one snapshot of PET-MAD's zero-point and 300 K vibrations. The channel's edges are HSE06's at r²SCAN's lattice, with the valence edge raised as spin–orbit coupling raises r²SCAN's. The code is our DFT code, but for the channel's lattice and spin–orbit shift and the glass's ε∞, which are VASP's.", "check_against_measurements": {"summary": "This method failed its check, against internal photoemission from one group on 12 channels and photoemission from seven groups on silicon. Between channels, a change in the insulator's conduction edge over the channel's valence edge was 0.68 eV off (root mean square), where 0.5 was allowed and predicting no change gives 0.70. A change of insulator was 0.69 eV off for electrons, against 0.64, and 0.87 for holes, against 0.92. Without silica, both were about twice as far off as predicting no change. Against internal photoemission, the conduction edges of insulators other than silica lay 0.5 eV too low on silicon, on average, and 0.5 eV too high on germanium. Barriers for holes were 0.7 eV too high on average, and Al₂O₃'s and HfO₂'s on silicon 0.9 to 2.3 eV too high. Nine of the alloy channels weren't compared, SiGe among them. The channel's gap, which the barrier for electrons subtracts, is unchecked, as are the density, the permittivity and the bonds.", "properties": {}}, "caveats": ["The potential feels no long-range field, and it sets where the ions near the interface end up, and so the interface's dipole. Melting eight pairs again in r²SCAN moved their mean barriers by up to 0.7 eV, and the standard errors leave that out.", "A stack has a gap if r²SCAN gives it over 0.3 eV at its one k-point. The others are averaged in, and the mean is unsound if they are the majority.", "By our own rule, a cell is partly crystallised if its cations' strongest Bragg peak is over half a perfect crystal's. Glassy ones have 0.15 to 0.4 of it, and some lie between.", "The hybrid's gaps of these glasses can miss those of real films by about 2 eV either way. Silica's is 9.9 eV against a measured 8.9 (Afanas'ev and Stesmans, 2000)."], "this_stack": {"electron_barrier_ev": 1.466, "hole_barrier_ev": 3.884, "r2scan_gap_at_one_k_point_ev": 1.107}, "mean_of_all_stacks": {"electron_barrier_ev": 1.973, "hole_barrier_ev": 3.378, "percent_with_a_gap": 100.0}, "partly_crystallised": false, "strongest_bragg_peak_of_the_cations": 0.267, "mean_atom_of_the_channel_faces": {"bonds_to_insulator_anions": 2.062, "bonds_to_insulator_cations": 0.0, "bonds_along_the_face": 0.0, "share_with_under_four_bonds": 0.0}, "largest_force_left_ev_angstrom": 0.062, "quench_ps": 13.8, "structure_from_learned_potential": {"lattice_angstrom": [[11.106, 0.0, 0.0], [0.0, 11.106, 0.0], [0.0, 0.0, 31.053]], "sites_fractional": [["Si", 0.0414, 0.0122, 0.4503], ["Ge", 0.2414, 0.2333, 0.4452], ["Si", 0.9677, 0.491, 0.4532], ["Ge", 0.2587, 0.7843, 0.4446], ["Si", 0.4705, 0.9957, 0.4467], ["Ge", 0.7588, 0.2826, 0.4476], ["Si", 0.5298, 0.519, 0.4456], ["Ge", 0.7401, 0.7261, 0.45], ["Si", 0.1131, 0.3823, 0.4085], ["Ge", 0.3814, 0.1299, 0.3966], ["Si", 0.1228, 0.8849, 0.3969], ["Ge", 0.3832, 0.6314, 0.4059], ["Si", 0.6279, 0.3867, 0.3976], ["Ge", 0.8871, 0.1277, 0.4104], ["Si", 0.6199, 0.8777, 0.4091], ["Ge", 0.8786, 0.623, 0.4009], ["Si", 0.0034, 0.2515, 0.3605], ["Ge", 0.2504, 0.005, 0.3543], ["Si", 0.0024, 0.7501, 0.3574], ["Ge", 0.2468, 0.5031, 0.3621], ["Si", 0.5082, 0.2556, 0.3561], ["Ge", 0.7501, 0.0034, 0.3633], ["Si", 0.5054, 0.7544, 0.3596], ["Ge", 0.7526, 0.5061, 0.3546], ["Si", 0.1223, 0.125, 0.3129], ["Ge", 0.3778, 0.375, 0.3129], ["Si", 0.1223, 0.625, 0.3129], ["Ge", 0.3778, 0.875, 0.3129], ["Si", 0.6223, 0.125, 0.3129], ["Ge", 0.8778, 0.375, 0.3129], ["Si", 0.6223, 0.625, 0.3129], ["Ge", 0.8778, 0.875, 0.3129], ["Si", 0.0027, 0.0, 0.2682], ["Ge", 0.2472, 0.25, 0.2682], ["Si", 0.0027, 0.5, 0.2682], ["Ge", 0.2472, 0.75, 0.2682], ["Si", 0.5027, 0.0, 0.2682], ["Ge", 0.7472, 0.25, 0.2682], ["Si", 0.5027, 0.5, 0.2682], ["Ge", 0.7472, 0.75, 0.2682], ["Si", 0.1223, 0.375, 0.2235], ["Ge", 0.3778, 0.125, 0.2235], ["Si", 0.1223, 0.875, 0.2235], ["Ge", 0.3778, 0.625, 0.2235], ["Si", 0.6223, 0.375, 0.2235], ["Ge", 0.8778, 0.125, 0.2235], ["Si", 0.6223, 0.875, 0.2235], ["Ge", 0.8778, 0.625, 0.2235], ["Si", 0.0027, 0.25, 0.1788], ["Ge", 0.2472, 0.0, 0.1788], ["Si", 0.0027, 0.75, 0.1788], ["Ge", 0.2472, 0.5, 0.1788], ["Si", 0.5027, 0.25, 0.1788], ["Ge", 0.7472, 0.0, 0.1788], ["Si", 0.5027, 0.75, 0.1788], ["Ge", 0.7472, 0.5, 0.1788], ["Si", 0.1223, 0.125, 0.1341], ["Ge", 0.3778, 0.375, 0.1341], ["Si", 0.1223, 0.625, 0.1341], ["Ge", 0.3778, 0.875, 0.1341], ["Si", 0.6223, 0.125, 0.1341], ["Ge", 0.8778, 0.375, 0.1341], ["Si", 0.6223, 0.625, 0.1341], ["Ge", 0.8778, 0.875, 0.1341], ["Si", 0.0031, 0.9986, 0.0863], ["Ge", 0.246, 0.2516, 0.0875], ["Si", 0.0045, 0.5, 0.0917], ["Ge", 0.2532, 0.7411, 0.0876], ["Si", 0.5085, 0.9948, 0.0901], ["Ge", 0.7522, 0.2454, 0.09], ["Si", 0.5009, 0.5017, 0.0877], ["Ge", 0.7493, 0.7486, 0.0872], ["Si", 0.1156, 0.3807, 0.0432], ["Ge", 0.3905, 0.1271, 0.0486], ["Si", 0.1253, 0.8632, 0.0441], ["Ge", 0.3882, 0.629, 0.0362], ["Si", 0.6275, 0.3739, 0.0482], ["Ge", 0.8831, 0.1308, 0.0406], ["Si", 0.6211, 0.8738, 0.0405], ["Ge", 0.908, 0.6442, 0.0476], ["Si", 0.9705, 0.2906, 0.9965], ["Ge", 0.274, 0.9843, 0.0081], ["Si", 0.0619, 0.7607, 0.9808], ["Ge", 0.2243, 0.5185, 0.9939], ["Si", 0.5258, 0.2343, 0.0038], ["Ge", 0.7294, 0.0256, 0.9977], ["Si", 0.4843, 0.7824, 0.9884], ["Ge", 0.7756, 0.4996, 0.0133], ["O", 0.4621, 0.5851, 0.6362], ["O", 0.8824, 0.5131, 0.7016], ["Hf", 0.9953, 0.1848, 0.7265], ["Hf", 0.05, 0.5113, 0.737], ["O", 0.4574, 0.6341, 0.7703], ["O", 0.2947, 0.3786, 0.8531], ["Hf", 0.5878, 0.4669, 0.6194], ["O", 0.3853, 0.8459, 0.8099], ["O", 0.8631, 0.3847, 0.986], ["O", 0.7885, 0.9781, 0.9481], ["O", 0.0989, 0.8426, 0.937], ["O", 0.9876, 0.5347, 0.6168], ["Hf", 0.3382, 0.5013, 0.8015], ["Hf", 0.9012, 0.8657, 0.9194], ["O", 0.3672, 0.3048, 0.7676], ["O", 0.5443, 0.469, 0.9039], ["O", 0.3141, 0.2444, 0.496], ["O", 0.3519, 0.9147, 0.4632], ["Hf", 0.2118, 0.8871, 0.5956], ["O", 0.2274, 0.1927, 0.8892], ["Hf", 0.6577, 0.6176, 0.9132], ["O", 0.5648, 0.9444, 0.873], ["O", 0.867, 0.8125, 0.7476], ["O", 0.3564, 0.804, 0.7007], ["Hf", 0.6451, 0.3465, 0.8558], ["O", 0.623, 0.7862, 0.708], ["Hf", 0.2548, 0.3129, 0.7084], ["O", 0.2691, 0.2843, 0.6344], ["O", 0.1311, 0.889, 0.6593], ["O", 0.2938, 0.4841, 0.6961], ["Hf", 0.9326, 0.746, 0.8085], ["O", 0.5875, 0.1009, 0.6368], ["Hf", 0.6825, 0.843, 0.8431], ["Hf", 0.4036, 0.8063, 0.8781], ["O", 0.3364, 0.9013, 0.5526], ["O", 0.6178, 0.304, 0.7293], ["O", 0.6625, 0.2537, 0.4913], ["O", 0.5157, 0.4469, 0.8217], ["Hf", 0.5009, 0.2845, 0.5158], ["O", 0.4671, 0.4285, 0.4788], ["O", 0.03, 0.2675, 0.949], ["Hf", 0.4896, 0.8214, 0.7487], ["O", 0.8414, 0.9363, 0.8278], ["O", 0.1356, 0.1346, 0.6827], ["O", 0.6842, 0.5614, 0.7374], ["O", 0.245, 0.4384, 0.9401], ["Hf", 0.7737, 0.3996, 0.7397], ["Hf", 0.1414, 0.1707, 0.6197], ["O", 0.5549, 0.6998, 0.8536], ["O", 0.3135, 0.6897, 0.9117], ["O", 0.7075, 0.5953, 0.6397], ["O", 0.7559, 0.6941, 0.812], ["O", 0.245, 0.6169, 0.8347], ["O", 0.1713, 0.9662, 0.7408], ["O", 0.3128, 0.0244, 0.6315], ["O", 0.8701, 0.3894, 0.4674], ["O", 0.1893, 0.4488, 0.7703], ["Hf", 0.4047, 0.3694, 0.9132], ["O", 0.4104, 0.1636, 0.5625], ["O", 0.1497, 0.2185, 0.7583], ["O", 0.815, 0.2566, 0.8559], ["O", 0.1225, 0.6286, 0.9664], ["Hf", 0.0305, 0.855, 0.7147], ["O", 0.2034, 0.8464, 0.8633], ["O", 0.8474, 0.2626, 0.6972], ["O", 0.7614, 0.49, 0.8756], ["O", 0.0505, 0.7908, 0.575], ["Hf", 0.6166, 0.583, 0.7979], ["Hf", 0.2193, 0.9203, 0.8029], ["O", 0.0425, 0.2811, 0.8445], ["O", 0.8266, 0.7527, 0.4962], ["O", 0.9939, 0.2596, 0.6133], ["Hf", 0.0045, 0.7565, 0.5115], ["O", 0.9859, 0.0238, 0.8956], ["O", 0.9178, 0.7618, 0.9709], ["O", 0.9382, 0.3613, 0.7689], ["O", 0.8931, 0.12, 0.7794], ["O", 0.1217, 0.063, 0.8284], ["O", 0.3771, 0.8806, 0.9809], ["O", 0.7454, 0.3551, 0.633], ["O", 0.4398, 0.3056, 0.9702], ["O", 0.9855, 0.7488, 0.8696], ["O", 0.1571, 0.0968, 0.4681], ["O", 0.9665, 0.5726, 0.7946], ["O", 0.1628, 0.0549, 0.5682], ["Hf", 0.1514, 0.6689, 0.8866], ["O", 0.6266, 0.615, 0.4651], ["Hf", 0.7852, 0.9832, 0.7553], ["O", 0.1751, 0.7572, 0.4911], ["O", 0.6665, 0.0862, 0.7244], ["Hf", 0.7568, 0.6787, 0.6905], ["Hf", 0.3291, 0.6405, 0.6693], ["O", 0.7048, 0.5729, 0.9695], ["Hf", 0.0428, 0.6921, 0.6331], ["O", 0.5816, 0.1836, 0.8141], ["Hf", 0.2252, 0.2303, 0.8163], ["Hf", 0.5003, 0.1705, 0.7556], ["Hf", 0.2932, 0.9923, 0.6954], ["Hf", 0.1228, 0.3419, 0.9033], ["O", 0.6186, 0.139, 0.9813], ["O", 0.5429, 0.3896, 0.5645], ["O", 0.3779, 0.1705, 0.6974], ["O", 0.632, 0.9013, 0.7836], ["Hf", 0.9203, 0.3922, 0.6459], ["O", 0.5232, 0.3231, 0.6519], ["O", 0.3509, 0.0976, 0.8106], ["O", 0.4838, 0.076, 0.4904], ["O", 0.7589, 0.768, 0.8973], ["O", 0.9959, 0.9282, 0.4886], ["O", 0.7354, 0.4251, 0.8021], ["O", 0.0433, 0.4945, 0.8793], ["Hf", 0.1742, 0.0084, 0.9056], ["Hf", 0.43, 0.179, 0.6263], ["O", 0.0685, 0.3633, 0.6952], ["O", 0.0862, 0.8037, 0.7808], ["Hf", 0.913, 0.4259, 0.8352], ["O", 0.0978, 0.6615, 0.7006], ["O", 0.9299, 0.0118, 0.7108], ["Hf", 0.3113, 0.0541, 0.5221], ["O", 0.0095, 0.5788, 0.4912], ["O", 0.2006, 0.056, 0.9648], ["O", 0.2288, 0.7034, 0.6211], ["O", 0.5181, 0.2401, 0.8904], ["O", 0.5313, 0.7439, 0.9401], ["Hf", 0.6712, 0.218, 0.6723], ["O", 0.4341, 0.9943, 0.7395], ["Hf", 0.9357, 0.1182, 0.8427], ["O", 0.9082, 0.7691, 0.6665], ["O", 0.3559, 0.9841, 0.8938], ["Hf", 0.4729, 0.0902, 0.8596]]}, "structure_after_r2scan": {"lattice_angstrom": [[11.106, 0.0, 0.0], [0.0, 11.106, 0.0], [0.0, 0.0, 31.053]], "sites_fractional": [["Si", 0.034, 0.0067, 0.448], ["Ge", 0.2343, 0.2275, 0.443], ["Si", 0.963, 0.4868, 0.4524], ["Ge", 0.2539, 0.78, 0.4432], ["Si", 0.4664, 0.9916, 0.4452], ["Ge", 0.7543, 0.2799, 0.449], ["Si", 0.5262, 0.5122, 0.4486], ["Ge", 0.7333, 0.7216, 0.4499], ["Si", 0.1093, 0.3786, 0.4084], ["Ge", 0.3784, 0.1274, 0.3959], ["Si", 0.1202, 0.8806, 0.3958], ["Ge", 0.3805, 0.6261, 0.4079], ["Si", 0.6239, 0.3827, 0.3994], ["Ge", 0.8809, 0.1268, 0.4109], ["Si", 0.6176, 0.8731, 0.4093], ["Ge", 0.874, 0.6211, 0.4012], ["Si", 0.9996, 0.2491, 0.3604], ["Ge", 0.248, 0.0018, 0.3535], ["Si", 0.9988, 0.7469, 0.3568], ["Ge", 0.2452, 0.5001, 0.3619], ["Si", 0.5064, 0.2544, 0.3559], ["Ge", 0.7478, 0.0005, 0.3628], ["Si", 0.5018, 0.75, 0.36], ["Ge", 0.7484, 0.5018, 0.3549], ["Si", 0.1223, 0.125, 0.3129], ["Ge", 0.3778, 0.375, 0.3129], ["Si", 0.1223, 0.625, 0.3129], ["Ge", 0.3778, 0.875, 0.3129], ["Si", 0.6223, 0.125, 0.3129], ["Ge", 0.8778, 0.375, 0.3129], ["Si", 0.6223, 0.625, 0.3129], ["Ge", 0.8778, 0.875, 0.3129], ["Si", 0.0027, 0.0, 0.2682], ["Ge", 0.2472, 0.25, 0.2682], ["Si", 0.0027, 0.5, 0.2682], ["Ge", 0.2472, 0.75, 0.2682], ["Si", 0.5027, 0.0, 0.2682], ["Ge", 0.7472, 0.25, 0.2682], ["Si", 0.5027, 0.5, 0.2682], ["Ge", 0.7472, 0.75, 0.2682], ["Si", 0.1223, 0.375, 0.2235], ["Ge", 0.3778, 0.125, 0.2235], ["Si", 0.1223, 0.875, 0.2235], ["Ge", 0.3778, 0.625, 0.2235], ["Si", 0.6223, 0.375, 0.2235], ["Ge", 0.8778, 0.125, 0.2235], ["Si", 0.6223, 0.875, 0.2235], ["Ge", 0.8778, 0.625, 0.2235], ["Si", 0.0027, 0.25, 0.1788], ["Ge", 0.2472, 0.0, 0.1788], ["Si", 0.0027, 0.75, 0.1788], ["Ge", 0.2472, 0.5, 0.1788], ["Si", 0.5027, 0.25, 0.1788], ["Ge", 0.7472, 0.0, 0.1788], ["Si", 0.5027, 0.75, 0.1788], ["Ge", 0.7472, 0.5, 0.1788], ["Si", 0.1223, 0.125, 0.1341], ["Ge", 0.3778, 0.375, 0.1341], ["Si", 0.1223, 0.625, 0.1341], ["Ge", 0.3778, 0.875, 0.1341], ["Si", 0.6223, 0.125, 0.1341], ["Ge", 0.8778, 0.375, 0.1341], ["Si", 0.6223, 0.625, 0.1341], ["Ge", 0.8778, 0.875, 0.1341], ["Si", 0.0027, 0.9984, 0.0869], ["Ge", 0.2468, 0.2516, 0.0884], ["Si", 0.0031, 0.5008, 0.092], ["Ge", 0.2501, 0.7423, 0.0879], ["Si", 0.5071, 0.9957, 0.0901], ["Ge", 0.7523, 0.2457, 0.09], ["Si", 0.4987, 0.5022, 0.088], ["Ge", 0.7521, 0.7476, 0.0872], ["Si", 0.1144, 0.3779, 0.0442], ["Ge", 0.388, 0.1286, 0.0484], ["Si", 0.1255, 0.8665, 0.0439], ["Ge", 0.3812, 0.6278, 0.0364], ["Si", 0.627, 0.3765, 0.0486], ["Ge", 0.8818, 0.1268, 0.0402], ["Si", 0.6215, 0.8723, 0.0411], ["Ge", 0.9086, 0.6402, 0.0459], ["Si", 0.9726, 0.2861, 0.9982], ["Ge", 0.2749, 0.9835, 0.0084], ["Si", 0.0406, 0.7577, 0.9856], ["Ge", 0.2138, 0.5201, 0.995], ["Si", 0.5247, 0.2375, 0.0056], ["Ge", 0.7241, 0.0258, 0.9976], ["Si", 0.4807, 0.78, 0.9921], ["Ge", 0.7783, 0.4937, 0.0133], ["O", 0.4354, 0.5625, 0.6439], ["O", 0.879, 0.5089, 0.7019], ["Hf", 0.9851, 0.1779, 0.7251], ["Hf", 0.0543, 0.5015, 0.7364], ["O", 0.4469, 0.6318, 0.7696], ["O", 0.2902, 0.3769, 0.8554], ["Hf", 0.5694, 0.4581, 0.6231], ["O", 0.3639, 0.8453, 0.8042], ["O", 0.8633, 0.3766, 0.987], ["O", 0.7781, 0.9858, 0.9462], ["O", 0.0823, 0.8347, 0.9374], ["O", 0.9771, 0.5289, 0.617], ["Hf", 0.3301, 0.5035, 0.8055], ["Hf", 0.8886, 0.8682, 0.9193], ["O", 0.3549, 0.3056, 0.7651], ["O", 0.5411, 0.4707, 0.9049], ["O", 0.3072, 0.238, 0.494], ["O", 0.3472, 0.912, 0.4627], ["Hf", 0.2014, 0.8837, 0.5939], ["O", 0.216, 0.1883, 0.8879], ["Hf", 0.6522, 0.6188, 0.9153], ["O", 0.546, 0.9435, 0.8696], ["O", 0.8544, 0.8068, 0.7462], ["O", 0.3444, 0.8007, 0.6988], ["Hf", 0.6418, 0.3476, 0.8567], ["O", 0.6125, 0.78, 0.7068], ["Hf", 0.2443, 0.2992, 0.7051], ["O", 0.2594, 0.2852, 0.633], ["O", 0.1202, 0.8864, 0.6577], ["O", 0.2462, 0.4849, 0.7052], ["Hf", 0.9205, 0.7431, 0.808], ["O", 0.5755, 0.1082, 0.634], ["Hf", 0.6678, 0.8419, 0.8428], ["Hf", 0.3792, 0.7945, 0.8703], ["O", 0.3239, 0.8929, 0.5509], ["O", 0.6144, 0.2961, 0.7327], ["O", 0.6582, 0.2493, 0.4936], ["O", 0.5081, 0.4458, 0.8223], ["Hf", 0.4904, 0.2658, 0.515], ["O", 0.4713, 0.4253, 0.4855], ["O", 0.0336, 0.265, 0.9505], ["Hf", 0.4772, 0.8198, 0.7466], ["O", 0.8272, 0.9349, 0.8256], ["O", 0.1291, 0.1328, 0.6802], ["O", 0.6767, 0.5563, 0.7369], ["O", 0.2405, 0.442, 0.9408], ["Hf", 0.769, 0.3961, 0.7404], ["Hf", 0.1365, 0.1649, 0.6166], ["O", 0.5416, 0.6991, 0.8523], ["O", 0.297, 0.7128, 0.9171], ["O", 0.6872, 0.5901, 0.6407], ["O", 0.7448, 0.6915, 0.8125], ["O", 0.267, 0.6308, 0.8427], ["O", 0.1618, 0.9647, 0.7381], ["O", 0.2991, 0.0276, 0.6288], ["O", 0.8641, 0.3879, 0.4685], ["O", 0.1694, 0.4451, 0.7841], ["Hf", 0.403, 0.3718, 0.915], ["O", 0.392, 0.1462, 0.5595], ["O", 0.1424, 0.2165, 0.7551], ["O", 0.8062, 0.2552, 0.8549], ["O", 0.1073, 0.6286, 0.9671], ["Hf", 0.0203, 0.85, 0.7131], ["O", 0.1797, 0.8445, 0.8603], ["O", 0.8381, 0.2576, 0.6971], ["O", 0.7578, 0.4869, 0.8754], ["O", 0.0412, 0.7848, 0.5738], ["Hf", 0.6071, 0.5809, 0.7966], ["Hf", 0.2014, 0.9258, 0.801], ["O", 0.033, 0.2833, 0.8454], ["O", 0.8203, 0.748, 0.4963], ["O", 0.9868, 0.2529, 0.6144], ["Hf", 0.9981, 0.7512, 0.5098], ["O", 0.9769, 0.0219, 0.8935], ["O", 0.8984, 0.7777, 0.9734], ["O", 0.9327, 0.3586, 0.7688], ["O", 0.8809, 0.1189, 0.7779], ["O", 0.1061, 0.0705, 0.8244], ["O", 0.3827, 0.885, 0.9823], ["O", 0.7324, 0.3534, 0.6348], ["O", 0.4387, 0.309, 0.9716], ["O", 0.9692, 0.7429, 0.8696], ["O", 0.1504, 0.0903, 0.4668], ["O", 0.9583, 0.5725, 0.7932], ["O", 0.1477, 0.0452, 0.5655], ["Hf", 0.1357, 0.6765, 0.893], ["O", 0.624, 0.6089, 0.467], ["Hf", 0.7742, 0.9775, 0.7548], ["O", 0.1696, 0.7534, 0.4898], ["O", 0.6563, 0.0778, 0.7226], ["Hf", 0.7464, 0.6738, 0.6903], ["Hf", 0.3019, 0.6356, 0.6731], ["O", 0.7175, 0.5643, 0.9671], ["Hf", 0.03, 0.6888, 0.6307], ["O", 0.5686, 0.1724, 0.8136], ["Hf", 0.2111, 0.2397, 0.814], ["Hf", 0.4863, 0.1684, 0.756], ["Hf", 0.2847, 0.9912, 0.6924], ["Hf", 0.1203, 0.3413, 0.9038], ["O", 0.6163, 0.1426, 0.9826], ["O", 0.5098, 0.3399, 0.5761], ["O", 0.3697, 0.1663, 0.6952], ["O", 0.6196, 0.8942, 0.7821], ["Hf", 0.9107, 0.3862, 0.646], ["O", 0.5125, 0.3249, 0.6601], ["O", 0.3369, 0.1027, 0.8088], ["O", 0.4785, 0.0724, 0.4892], ["O", 0.7453, 0.7721, 0.8972], ["O", 0.9895, 0.9221, 0.4866], ["O", 0.7277, 0.4249, 0.8022], ["O", 0.0413, 0.497, 0.8799], ["Hf", 0.1631, 0.0048, 0.9058], ["Hf", 0.4272, 0.1952, 0.6199], ["O", 0.0554, 0.3536, 0.6949], ["O", 0.0709, 0.8067, 0.7794], ["Hf", 0.9098, 0.4292, 0.8352], ["O", 0.0904, 0.6623, 0.7], ["O", 0.9202, 0.007, 0.71], ["Hf", 0.2979, 0.0424, 0.5179], ["O", 0.0052, 0.5738, 0.4909], ["O", 0.1987, 0.0485, 0.9639], ["O", 0.2166, 0.6962, 0.622], ["O", 0.5076, 0.2411, 0.8894], ["O", 0.5319, 0.7279, 0.9466], ["Hf", 0.6605, 0.2127, 0.6739], ["O", 0.4247, 0.9924, 0.7373], ["Hf", 0.9261, 0.1185, 0.8412], ["O", 0.8973, 0.7639, 0.6651], ["O", 0.337, 0.9751, 0.8884], ["Hf", 0.4548, 0.0911, 0.8591]]}, "definitions": "The barrier for holes is the channel's valence edge less the insulator's, and that for electrons is the insulator's conduction edge less the channel's. By our own rule, the glass's valence edge passes over one filled level for every 20 anions, which in oxides usually puts it 0.2 to 0.7 eV under the highest, and with nitrogen can put it further. Its conduction edge passes over up to as many empty levels that are spread over fewer than ten atoms.", "run_times": ["r²SCAN and HSE06 on the channel's crystal in our DFT code (8 atoms): 40 s on 16 vCPUs (AMD EPYC).", "melt, quench and vibrations of the glass with PET-MAD, 6 runs (99 atoms): 858 to 1,550 s each on 4 vCPUs (AMD EPYC, Intel Xeon).", "r²SCAN relaxation of the glass in our DFT code, 6 runs (99 atoms): 121 to 575 s each on 16 vCPUs (AMD EPYC, Intel Xeon).", "levels of the glass in our DFT code, once with HSE06 and twice with dielectric-dependent PBE0, 6 runs (99 atoms): 457 to 883 s each on 16 vCPUs (AMD EPYC, Intel Xeon).", "melt and quench of the insulator on the channel with PET-MAD, 10 runs (218 atoms): 521 to 1,100 s each on 16 vCPUs (AMD EPYC, Intel Xeon).", "r²SCAN relaxation of the stack in our DFT code, 10 runs (218 atoms): 183 to 471 s each on 16 vCPUs (AMD EPYC, Intel Xeon)."]}